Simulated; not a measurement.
{"material": "amorphous SiO₂/largely crystalline HfO₂ with an oxide layer of 50% Ba and 50% Ta", "family": "dipole layers between amorphous silica and largely crystalline hafnia", "design": {"dopant": "Ta", "codopant": "Ba", "share": 50}, "added_cations_1e14_per_cm2": {"Ba": 3.63, "Ta": 3.63}, "method": "Learned potentials made this structure. NEP89 quenched the two films, and PET-MAD relaxed them, and then, with every mass set to 25 u, melted the middle of the stack at 5000 K, held it at 3200 K for 4.5 ps, cooled it to 1400 K in 9 ps and then to 100 K, and relaxed it. r²SCAN at 500 eV (PAW, Γ point, dipole correction) then relaxed it for up to 12 steps, towards 0.12 eV/Å. Atoms tagged 0 stayed where the potentials put them, and those tagged 2 moved as one body. The undoped stacks' and crystalline oxides' values were calculated beforehand in the DFT code, with the same PAW files. A threshold shift is the vacuum step of a blank, which is the same stack with a layer of HfO₂, less this stack's.", "check_against_measurements": "This method missed its check: for six elements, differences between mean shifts were 0.32 V off, where 0.25 was allowed and predicting no change gives 0.44. That supports a large change's direction, and not its size. The other quantities are unchecked. No measured shift was compared for Ba.", "limits": "There is no silicon channel, gate metal or fixed charge, and the layer was put at the interface by hand. The potentials have no explicit long-range electrostatics. PET-MAD's energies favour large dipoles more than r²SCAN's do, so it probably exaggerates differences between layers. The slab's free faces can set its gap. The melt's height is fixed by an assumed volume for each oxide, which the added thickness mostly repeats.", "note": "This is one small glass. Its step scatters from glass to glass by 0.6 to 1.2 V, depending on the layer, so only the mean of many is a prediction. A state's shares are as the DFT code divides it among the atoms, and another division would give other shares.", "zero_of_the_shifts": "The blank only adds HfO₂ to HfO₂, which should shift nothing, yet its vacuum step lies 0.26 ± 0.05 V from that of the stack with no layer, for an unknown cause. So the zero of these shifts is unsure by about that much, and those from the blank were mostly more negative than the measured ones.", "threshold_shift_of_all_cells_V": {"mean": -0.731, "standard_error": 0.082, "cells": 128, "mean_from_the_stack_with_no_layer": -0.466}, "r2SCAN": {"vacuum_step_hafnia_less_silica_eV": -1.393, "slab_gap_eV": 4.056, "highest_filled_state_shares": {"O": 0.95, "Si": 0.0, "Hf": 0.03, "Ba": 0.02, "Ta": 0.0}, "lowest_empty_state_shares": {"O": 0.39, "Si": 0.0, "Hf": 0.61, "Ba": 0.0, "Ta": 0.0}, "threshold_shift_V": -0.178, "largest_force_left_eV_per_angstrom": 0.109, "dopants": {"Ba": {"effective_coordination_number": 5.64, "oxygen_bond_angstrom": 2.694, "share_of_its_oxygens_on_Si": 0.29, "share_of_its_oxygens_on_Hf": 0.52}, "Ta": {"effective_coordination_number": 4.78, "oxygen_bond_angstrom": 1.92, "share_of_its_oxygens_on_Si": 0.24, "share_of_its_oxygens_on_Hf": 0.57}}, "Si_O_Si_bridges": 45, "oxygens_on_one_Si": 6, "O_O_bonds": 0}, "structure_from_the_learned_potentials": {"cell_angstrom": [10.5, 10.5, 30.0], "elements": "O Si Si O O Si Si O O Si O O O O O O Si Si O O O O O Si O O O O O Si O O Si Si Si O O O O O Si O Si O O Si O Si O O O O O O Si Si Si O Si O Si O O O O O Si Si Si O O O O O O O Hf O O Hf Hf O Hf O Hf O O Hf O O O Hf O O Hf O Hf O O Hf O O O O Hf O O O Hf Hf O O O Hf O Hf O Hf O O O Hf O Hf O Hf O O O Hf O O Hf O O Hf O Hf O O O Hf O O O O O O O Ba O O Ta Ba Ta Ba Ta O O O O O Ta O O Ba", "tags": "0111011010010010000011001111000001011000110100110100011000110100110110001221211212112121121222211112112222122112222121112112211212111221221121221111111111111111111111", "positions_angstrom": [[3.617, 1.126, 7.542], [0.071, 1.65, 11.972], [7.896, 1.048, 11.851], [7.858, 0.963, 10.234], [2.63, 7.328, 5.715], [6.996, 5.496, 11.893], [2.809, 1.837, 11.598], [6.095, 4.151, 5.952], [7.347, 6.175, 13.317], [1.507, 3.139, 6.338], [9.418, 0.23, 6.169], [1.905, 8.306, 10.098], [2.141, 4.634, 6.099], [0.182, 6.115, 6.161], [6.01, 2.853, 10.306], [10.441, 2.784, 6.005], [6.279, 2.517, 6.142], [1.749, 6.162, 6.491], [7.219, 9.412, 7.02], [8.988, 1.961, 8.092], [2.798, 0.403, 12.254], [9.039, 2.15, 12.285], [2.459, 2.173, 5.441], [8.832, 9.543, 7.121], [6.282, 4.14, 12.484], [4.53, 8.116, 11.478], [8.662, 7.815, 11.036], [4.341, 6.318, 13.671], [9.32, 8.074, 6.725], [2.61, 7.685, 8.81], [4.846, 8.746, 6.482], [6.202, 2.205, 7.741], [6.778, 5.261, 6.942], [9.183, 8.717, 12.32], [9.443, 6.507, 7.097], [10.429, 1.099, 10.404], [6.452, 1.505, 12.45], [1.699, 2.822, 7.932], [9.465, 6.393, 8.728], [7.808, 2.2, 5.69], [1.189, 7.618, 11.355], [6.02, 6.22, 10.81], [3.26, 8.761, 6.258], [0.286, 6.354, 10.917], [5.09, 1.649, 5.425], [9.194, 1.832, 6.467], [2.917, 1.632, 10.014], [3.785, 7.57, 12.879], [9.324, 9.931, 8.62], [8.343, 5.253, 10.972], [3.969, 6.852, 9.124], [2.619, 8.9, 7.736], [6.53, 4.688, 8.442], [0.398, 0.685, 13.227], [5.655, 2.802, 11.86], [3.077, 2.262, 8.569], [6.088, 8.315, 7.388], [6.265, 6.781, 6.898], [9.269, 6.433, 10.346], [1.394, 2.655, 11.938], [3.602, 1.123, 5.911], [4.056, 2.76, 12.156], [8.343, 5.433, 6.598], [1.749, 6.509, 8.098], [8.341, 10.087, 12.365], [2.286, 7.019, 12.357], [5.746, 3.326, 8.819], [9.197, 0.896, 9.325], [5.163, 7.416, 10.136], [5.972, 8.356, 9.02], [3.092, 10.142, 5.408], [4.138, 3.494, 8.669], [4.061, 0.956, 19.027], [0.287, 7.943, 22.568], [0.335, 9.694, 24.523], [6.725, 0.629, 18.64], [1.701, 9.693, 23.048], [9.52, 9.42, 20.344], [1.074, 4.811, 18.622], [6.95, 2.686, 23.067], [0.306, 7.788, 20.34], [5.539, 0.941, 22.578], [7.517, 2.803, 18.392], [1.491, 9.617, 20.913], [9.542, 4.437, 24.159], [1.765, 7.86, 18.84], [8.394, 9.69, 24.589], [0.161, 4.518, 20.438], [1.539, 6.082, 20.88], [8.061, 4.436, 22.78], [0.8, 9.428, 15.274], [6.95, 6.187, 23.066], [3.137, 9.691, 24.583], [8.396, 6.19, 24.588], [1.701, 2.692, 23.046], [6.809, 9.776, 20.899], [5.495, 8.073, 20.418], [8.995, 2.968, 17.102], [9.063, 8.1, 13.792], [6.953, 9.688, 23.062], [8.965, 1.264, 19.467], [6.185, 2.799, 17.014], [5.58, 2.686, 24.539], [5.534, 4.436, 22.58], [1.7, 6.193, 23.048], [2.816, 7.943, 22.764], [9.469, 6.253, 20.895], [8.065, 7.938, 22.775], [9.54, 7.939, 24.158], [5.444, 4.597, 20.443], [6.675, 4.79, 18.842], [5.536, 7.932, 22.58], [8.395, 2.686, 24.592], [9.542, 0.939, 24.157], [5.581, 6.184, 24.539], [2.863, 5.679, 19.15], [0.284, 4.441, 22.567], [5.48, 0.8, 20.39], [9.082, 4.354, 19.184], [4.241, 9.666, 20.858], [0.337, 2.692, 24.524], [2.866, 9.839, 19.246], [6.384, 2.691, 20.678], [4.283, 4.44, 24.161], [5.579, 9.688, 24.53], [10.033, 4.725, 17.07], [4.298, 6.407, 20.442], [2.818, 0.94, 22.762], [10.278, 6.663, 15.926], [4.283, 7.939, 24.161], [3.744, 4.015, 19.692], [6.762, 6.279, 20.96], [0.184, 0.821, 20.409], [2.814, 4.445, 22.765], [0.336, 6.19, 24.525], [8.13, 6.243, 19.398], [0.289, 0.946, 22.567], [4.284, 0.939, 24.159], [9.806, 7.143, 18.536], [0.937, 2.69, 20.857], [8.067, 0.938, 22.772], [0.711, 8.158, 16.844], [3.138, 2.691, 24.575], [3.138, 6.193, 24.58], [2.785, 9.511, 17.148], [8.237, 5.329, 15.964], [0.804, 3.858, 15.993], [1.262, 0.57, 18.813], [2.699, 1.006, 15.002], [4.98, 0.664, 16.491], [7.207, 8.095, 19.038], [4.51, 8.511, 18.683], [8.202, 9.86, 18.995], [5.758, 5.138, 15.638], [8.969, 6.29, 14.45], [0.334, 1.328, 16.489], [3.852, 7.859, 16.93], [9.252, 9.653, 17.516], [10.044, 5.251, 13.504], [2.253, 7.154, 16.088], [5.28, 8.17, 15.91], [4.062, 6.03, 17.591], [1.994, 10.227, 13.953], [3.346, 8.856, 13.794], [0.315, 8.795, 12.064], [1.99, 4.86, 14.022]]}, "structure_after_r2SCAN": {"cell_angstrom": [10.5, 10.5, 30.0], "elements": "O Si Si O O Si Si O O Si O O O O O O Si Si O O O O O Si O O O O O Si O O Si Si Si O O O O O Si O Si O O Si O Si O O O O O O Si Si Si O Si O Si O O O O O Si Si Si O O O O O O O Hf O O Hf Hf O Hf O Hf O O Hf O O O Hf O O Hf O Hf O O Hf O O O O Hf O O O Hf Hf O O O Hf O Hf O Hf O O O Hf O Hf O Hf O O O Hf O O Hf O O Hf O Hf O O O Hf O O O O O O O Ba O O Ta Ba Ta Ba Ta O O O O O Ta O O Ba", "tags": "0111011010010010000011001111000001011000110100110100011000110100110110001221211212112121121222211112112222122112222121112112211212111221221121221111111111111111111111", "positions_angstrom": [[3.617, 1.126, 7.542], [0.103, 1.616, 11.944], [7.934, 1.028, 11.847], [7.869, 0.951, 10.234], [2.63, 7.328, 5.715], [7.006, 5.465, 11.852], [2.833, 1.773, 11.571], [6.095, 4.151, 5.952], [7.383, 6.138, 13.267], [1.507, 3.139, 6.338], [9.418, 0.23, 6.169], [1.89, 8.316, 10.079], [2.141, 4.634, 6.099], [0.182, 6.115, 6.161], [6.01, 2.814, 10.292], [10.441, 2.784, 6.005], [6.279, 2.517, 6.142], [1.749, 6.162, 6.491], [7.219, 9.412, 7.02], [8.988, 1.961, 8.092], [2.815, 0.294, 12.117], [9.078, 2.13, 12.27], [2.459, 2.173, 5.441], [8.832, 9.543, 7.121], [6.279, 4.114, 12.448], [4.585, 8.127, 11.445], [8.683, 7.779, 11.045], [4.408, 6.258, 13.551], [9.32, 8.074, 6.725], [2.61, 7.685, 8.81], [4.846, 8.746, 6.482], [6.202, 2.205, 7.741], [6.778, 5.261, 6.942], [9.205, 8.69, 12.321], [9.443, 6.507, 7.097], [10.446, 1.09, 10.376], [6.492, 1.484, 12.456], [1.699, 2.822, 7.932], [9.465, 6.393, 8.728], [7.808, 2.2, 5.69], [1.205, 7.601, 11.336], [6.026, 6.189, 10.774], [3.26, 8.761, 6.258], [0.316, 6.331, 10.894], [5.09, 1.649, 5.425], [9.194, 1.832, 6.467], [2.94, 1.614, 9.994], [3.851, 7.542, 12.82], [9.324, 9.931, 8.62], [8.349, 5.213, 10.93], [3.969, 6.852, 9.124], [2.619, 8.9, 7.736], [6.53, 4.688, 8.442], [0.443, 0.652, 13.189], [5.674, 2.758, 11.844], [3.077, 2.262, 8.569], [6.088, 8.315, 7.388], [6.265, 6.781, 6.898], [9.289, 6.403, 10.343], [1.436, 2.612, 11.908], [3.602, 1.123, 5.911], [4.081, 2.671, 12.171], [8.343, 5.433, 6.598], [1.749, 6.509, 8.098], [8.372, 10.068, 12.36], [2.34, 7.023, 12.302], [5.746, 3.326, 8.819], [9.202, 0.893, 9.317], [5.18, 7.4, 10.115], [5.972, 8.356, 9.02], [3.092, 10.142, 5.408], [4.138, 3.494, 8.669], [4.267, 0.925, 18.76], [0.488, 7.922, 22.304], [0.537, 9.673, 24.258], [6.917, 0.597, 18.391], [1.903, 9.671, 22.784], [9.717, 9.408, 20.106], [1.267, 4.805, 18.382], [7.152, 2.664, 22.802], [0.5, 7.776, 20.102], [5.74, 0.919, 22.314], [7.691, 2.76, 18.153], [1.692, 9.6, 20.657], [9.743, 4.415, 23.894], [1.961, 7.847, 18.611], [8.595, 9.669, 24.324], [0.358, 4.499, 20.187], [1.738, 6.062, 20.622], [8.263, 4.414, 22.515], [0.898, 9.347, 15.134], [7.152, 6.165, 22.802], [3.338, 9.669, 24.318], [8.597, 6.168, 24.324], [1.902, 2.67, 22.781], [7.017, 9.752, 20.634], [5.691, 8.037, 20.153], [9.162, 2.923, 16.866], [9.073, 8.08, 13.793], [7.155, 9.666, 22.798], [9.161, 1.237, 19.21], [6.381, 2.731, 16.755], [5.782, 2.664, 24.274], [5.736, 4.414, 22.316], [1.901, 6.171, 22.784], [3.018, 7.922, 22.5], [9.658, 6.236, 20.634], [8.266, 7.916, 22.51], [9.742, 7.917, 23.894], [5.633, 4.568, 20.183], [6.857, 4.745, 18.584], [5.737, 7.91, 22.315], [8.596, 2.664, 24.327], [9.744, 0.918, 23.893], [5.782, 6.163, 24.274], [3.066, 5.667, 18.903], [0.486, 4.42, 22.302], [5.678, 0.772, 20.124], [9.281, 4.309, 18.946], [4.449, 9.635, 20.595], [0.539, 2.67, 24.259], [3.068, 9.821, 18.99], [6.582, 2.665, 20.409], [4.485, 4.418, 23.896], [5.781, 9.667, 24.265], [10.239, 4.649, 16.865], [4.498, 6.374, 20.196], [3.02, 0.919, 22.498], [10.467, 6.547, 15.741], [4.485, 7.918, 23.896], [3.938, 3.996, 19.419], [6.964, 6.242, 20.691], [0.379, 0.798, 20.149], [3.016, 4.423, 22.5], [0.538, 6.168, 24.26], [8.32, 6.201, 19.132], [0.491, 0.924, 22.302], [4.486, 0.917, 23.894], [10.009, 7.131, 18.304], [1.13, 2.67, 20.592], [8.268, 0.917, 22.507], [0.852, 8.06, 16.67], [3.339, 2.67, 24.31], [3.339, 6.172, 24.315], [3.007, 9.498, 16.902], [8.348, 5.329, 15.91], [1.006, 3.766, 15.8], [1.455, 0.54, 18.563], [2.803, 0.986, 14.835], [5.148, 0.617, 16.194], [7.4, 8.057, 18.791], [4.695, 8.449, 18.432], [8.382, 9.822, 18.769], [5.869, 4.993, 15.486], [9.04, 6.24, 14.364], [0.432, 1.254, 16.28], [4.042, 7.843, 16.661], [9.423, 9.59, 17.294], [10.07, 5.19, 13.381], [2.413, 7.103, 15.902], [5.484, 8.189, 15.671], [4.261, 6.014, 17.346], [2.08, 10.175, 13.849], [3.458, 8.824, 13.751], [0.336, 8.759, 12.068], [2.078, 4.8, 13.815]]}, "run_times": ["melt and quench of 2 cells with the learned potential PET-MAD, 64 runs (166 atoms): 1,967 to 9,373 s each on 4 vCPUs (AMD EPYC, Intel Xeon).", "r²SCAN relaxation, 128 runs (166 atoms): 128 to 1,095 s each on 16 vCPUs (AMD EPYC, Intel Xeon).", "HSE06 single point, 4 runs (166 atoms): 546 to 1,048 s each on 16 vCPUs (AMD EPYC, Intel Xeon)."]}